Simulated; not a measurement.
{"formula": "Pt3In2", "space_group": "P6_3/mmc", "property": "Bader charges", "method": {"name": "r²SCAN, with Bader's analysis of the density", "program": "our DFT code", "known_error": "In our tests on over 100 crystals, our DFT code's and VASP's mean charges of an element differed by 0.01 e in the median, and by about 0.3 e at most, in perchlorates, where our DFT code's match a calculation with all the electrons."}, "notes": ["Sites are numbered by element in the order of the structure's list, and are given only where an element's atoms differ by 0.05 e or more.", "A Bader charge is not an oxidation state: in a salt it's usually smaller, and in an alloy it also counts how the atoms share the space.", "Our own script averages the atoms' charges, and gives any maximum of the density on a bond between two like atoms of a non-metal or metalloid to those atoms.", "Electrons between the atoms, as in an electride, count as an atom's unless the density has a maximum there.", "The values leave out spin–orbit coupling."], "structure": {"cell": {"a": 5.613, "c": 13.825}, "sites": [["Pt", "12k", 0.1657, 0.3314, 0.0905], ["In", "2b", 0, 0, 0.25], ["In", "2c", "1/3", "2/3", 0.25], ["In", "4f", "1/3", "2/3", 0.5824]], "relaxed_in": "r²SCAN", "starting_structure": "a calculated one from the Materials Project"}, "values": {"mean_charges_e": {"Pt": -0.62, "In": 0.93}, "charges_of_unlike_sites_e": {"In1": 0.9, "In2": 0.89, "In3": 0.97}, "mean_basin_volumes_Å3": {"Pt": 19.7, "In": 17.5}}, "ground_state": {"method": "r²SCAN", "program": "our DFT code", "energy_above_hull_meV_per_atom": 0, "magnetic_order": "none"}, "run_times": {"this_property": ["Our DFT code, r²SCAN single point with Bader charges (20 atoms, 324 k-points): 12 s on 16 vCPUs (AMD EPYC)."]}}